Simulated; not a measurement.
{"formula": "AcAl(PO4)2", "space_group": "C2/m", "property": "band gap", "method": {"name": "HSE06, without phonons or spin–orbit coupling, but for the values that name the coupling", "program": "dft"}, "notes": ["The change that spin–orbit coupling makes to the gap is from HSE06 made self-consistent with it."], "values": {"band_gap_eV": 6.92, "gap_type": "direct", "valence_top_at": "Γ", "conduction_bottom_at": "Γ", "least_direct_gap_eV": 6.92, "band_gap_with_spin_orbit_eV": 6.93, "least_direct_gap_with_spin_orbit_eV": 6.93}, "structure": {"cell": {"a": 8.018, "b": 5.112, "c": 7.297, "beta": 94.46}, "sites": [["Al", "2a", 0, 0, 0], ["Ac", "2c", 0, 0, 0.5], ["P", "4i", 0.3656, 0, 0.2075], ["O", "4i", 0.2233, 0, 0.0624], ["O", "4i", 0.3137, 0, 0.408], ["O", "8j", 0.0251, 0.2529, 0.8095]], "relaxed_in": "r²SCAN", "starting_structure": "a calculated one from the Alexandria database"}, "ground_state": {"method": "r²SCAN", "program": "dft", "energy_above_hull_meV_per_atom": 13, "band_gap_eV": 5.78, "band_gap_with_spin_orbit_eV": 5.79, "magnetic_order": "none"}, "notes_on_the_results": {"on_the_method": {"known_error": "In our tests on 19 crystals other than halides to which it gave over 6 eV, HSE06 missed the measured gap, mostly an edge of absorption, by 0.65 eV on average, and was usually too narrow."}}, "run_times": {"this_property": ["HSE06 single point with band energies (12 atoms, 36 k-points, bands at 1 k-point): 13 s on 16 vCPUs (Intel Xeon).", "HSE06 single point (12 atoms, 24 k-points): 11 s on 16 vCPUs (Intel Xeon).", "HSE06+SOC single point (12 atoms, 24 k-points): 3.2 min on 16 vCPUs (Intel Xeon).", "Together these used 58 vCPU-minutes."]}}